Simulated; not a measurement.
{"series": "AlO*, on the clean faces of conductors", "what_changes": "the face", "about": "These values are gathered from the members' own records, and the series may have further members that aren't given here. A pair of members is compared in the methods that have both. The methods disagree on it if two put it in opposite orders, each by more than any stated margin, and it's otherwise too close to tell if one is within that margin. Signs are counted likewise. A percentage is null where the mean size is within the margin. Agreement between methods doesn't show that they're right.", "quantities": [{"quantity": "the energy of Al(solid) + H2O(g) → AlO* + H2(g), in eV", "methods_and_checks": ["Plane-wave PAW DFT. rev-vdW-DF2 made the structures and vibrations, from starts that learned potentials proposed, and r²SCAN+rVV10, optB88-vdW and RPBE are single points on those structures. optB88-vdW is close kin to rev-vdW-DF2, so their agreement shows little, and RPBE has no dispersion, so it binds large fragments too weakly. A star marks what is adsorbed. Each fragment is alone in its cell on a clean face, where a film that grows is crowded and rough. Energies are electronic, with no zero-point energy unless they say so. Against 9 binding energies of H, O and small molecules on Ru, Rh and Ir, derived from measurements, the mean absolute error was 0.33 eV (29% of the mean size) in rev-vdW-DF2, 0.49 (43%) in r²SCAN+rVV10, 0.33 (29%) in optB88-vdW and 0.29 (25%) in RPBE. In rev-vdW-DF2, all of them were too strong. RPBE's error is mostly that of NH₃ and two alkanes, which it binds too weakly or not at all. In rev-vdW-DF2, 7 differences between them of over 0.2 eV (0.61 on average) were 25% off, and 100% had the right sign. So rev-vdW-DF2 missed our pass mark (0.2 eV and 25%, with differences under 50% off and 85% right in sign). Trends between faces are barely tested. No measured case had a halogen, a precursor or a large ligand, or was on Mo or a compound. In all 26 whole reactions that were checked against tabulated enthalpies (of metal halides, carbonyls and RuO₄), all four methods put the way from the gaseous precursor to the film too far uphill, by a mean 1.6 to 1.9 eV a molecule (47% to 57% of the mean size). Their spread doesn't show this error, and how it's shared among the steps is unknown."], "members": [{"member": "Mo(110)", "rev-vdW-DF2": -2.08, "r²SCAN+rVV10": -2.06, "optB88-vdW": -2.25, "RPBE": -1.41}, {"member": "Mo(111)", "rev-vdW-DF2": -2.73, "r²SCAN+rVV10": -2.89, "optB88-vdW": -2.85, "RPBE": -2.22}, {"member": "Mo(321)", "rev-vdW-DF2": -3.24, "r²SCAN+rVV10": -3.39, "optB88-vdW": -3.37, "RPBE": -2.71}, {"member": "Ru(0001)", "rev-vdW-DF2": -1.29, "r²SCAN+rVV10": -1.25, "optB88-vdW": -1.43, "RPBE": -0.56}, {"member": "RuAl(100)", "rev-vdW-DF2": -1.19, "r²SCAN+rVV10": -0.87, "optB88-vdW": -1.46, "RPBE": -0.8}, {"member": "RuAl(110)", "rev-vdW-DF2": -1.57, "r²SCAN+rVV10": -1.47, "optB88-vdW": -1.76, "RPBE": -0.85}, {"member": "W(110)", "rev-vdW-DF2": -2.07, "r²SCAN+rVV10": -2.13, "optB88-vdW": -2.19, "RPBE": -1.42}], "agreement": {"margin": 0.05, "all methods but RPBE": {"on_each_member's_sign": {"agree": 7, "disagree": 0}, "on_each_pair's_order": {"agree": 19, "disagree": 1, "too_close_to_tell": 1}}, "all methods": {"on_each_member's_sign": {"agree": 7, "disagree": 0}, "on_each_pair's_order": {"agree": 18, "disagree": 2, "too_close_to_tell": 1}}, "r²SCAN+rVV10 against rev-vdW-DF2": {"on_each_member's_sign": {"agree": 7, "disagree": 0}, "on_each_pair's_order": {"agree": 20, "disagree": 0, "too_close_to_tell": 1}, "mean_difference": 0.0157, "mean_absolute_difference_as_percent_of_the_mean_size": 6.0, "mean_absolute_difference_in_changes_between_members_as_percent_of_their_mean_size": 21.4}, "optB88-vdW against rev-vdW-DF2": {"on_each_member's_sign": {"agree": 7, "disagree": 0}, "on_each_pair's_order": {"agree": 19, "disagree": 0, "too_close_to_tell": 2}, "mean_difference": -0.163, "mean_absolute_difference_as_percent_of_the_mean_size": 8.0, "mean_absolute_difference_in_changes_between_members_as_percent_of_their_mean_size": 6.6}, "RPBE against rev-vdW-DF2": {"on_each_member's_sign": {"agree": 7, "disagree": 0}, "on_each_pair's_order": {"agree": 18, "disagree": 1, "too_close_to_tell": 2}, "mean_difference": 0.6, "mean_absolute_difference_as_percent_of_the_mean_size": 29.6, "mean_absolute_difference_in_changes_between_members_as_percent_of_their_mean_size": 16.6}}}]}